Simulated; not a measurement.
{"formula": "Sc4PtGa12", "space_group": "Im-3m", "property": "optical response and colour of a metal", "method": {"name": "r²SCAN", "program": "dft", "known_error": "In our tests on 21 metals, its reflectance near 633 nm missed the measured one by 4 percentage points in the median, but by 19 to 28 in copper, TiN and AuAl₂, and in an earlier test by 38 in VN."}, "notes": ["The spectrum is that of independent particles, without local fields or spin–orbit coupling. The free electrons' damping isn't calculated, but taken as 0.1 eV. The transitions between bands are smeared by 0.1 eV, and their lifetimes, which would smooth peaks and dips, are left out.", "A reflectance is a flat surface's at normal incidence, and the colour is that of its mirror reflection in daylight. They and ε are means over polarisations. The film is free-standing and has that mean ε, and the sunlight is AM1.5G. The sphere is far smaller than the wavelength, and a value for a range is a mean over photon energy. The dip is the lowest clear local minimum from 390 to 750 nm, and its place is only rough.", "The lowest plasmon is taken as the first energy at which ε₁ rises through zero with an ε₂ under 2, or under 5 if that zero is sharp. The strongest peak of energy loss can lie far higher. Over 8 eV ε₁ often grazes zero, so the plasmon can be many eV wide, and another zero could have counted. Its energy hasn't been tested against measurement."], "structure": {"cell": {"a": 8.334}, "sites": [["Sc", "8c", 0.25, 0.25, 0.25], ["Pt", "2a", 0, 0, 0], ["Ga", "12d", 0.25, 0, 0.5], ["Ga", "12e", 0.2975, 0, 0]], "relaxed_in": "r²SCAN", "starting_structure": "a calculated one from the Alexandria database"}, "values": {"unscreened_plasma_energy_of_free_electrons_eV": 3.46, "lowest_plasmon_eV": 14.78, "interband_onset_eV": null, "reflectance_percent": {"450 nm": 54, "550 nm": 60, "633 nm": 60, "650 nm": 60}, "permittivity_at_633_nm": {"ε1": -4.0, "ε2": 24}, "dip_in_reflectance": {"wavelength_nm": 460, "reflectance_percent": 54}, "interband_ε2": {"0.5 eV": 116, "0.75 eV": 69, "1 eV": 51, "1.25 eV": 50, "1.5 eV": 37, "2 eV": 24, "3 eV": 19, "5 eV": 11}, "plasmonic_quality_−ε1/ε2_at_633_nm": 0.17, "colour_CIELAB": {"L*": 81, "a*": -1, "b*": 4, "C*": 4}, "sunlight_absorbed_by_an_opaque_piece_percent": 35, "daylight_through_a_10_nm_film_percent": 19, "absorption_of_a_small_sphere_in_water_um2_per_um3": {"400 to 700 nm": 13, "700 to 1350 nm": 3.6}, "mean_interband_ε2_from_800_to_2500_nm": 59}, "ground_state": {"method": "r²SCAN", "program": "dft", "energy_above_hull_meV_per_atom": 14, "magnetic_order": "none"}, "notes_on_the_results": {"notes": ["With the transitions between bands, the lowest plasmon lies at 14.78 eV, where the mean ε₁ rises through zero and ε₂, with the free electrons' part, is 0.20.", "The mean ε₂ of the transitions between bands is already over 1 at 0.3 eV, the lowest energy that is looked at, so no onset is given. A clear window, in which it stays under 1 just above the plasmon, is looked for only where the plasmon lies under 5 eV.", "The absorption of a small sphere of it in water has no strong, clear peak between 0.5 and 5 eV, but rises to 47 μm² per μm³ by 5 eV. The sphere's plasmon needs ε₁ near −3.5 and a small ε₂."]}, "run_times": {"this_property": ["r²SCAN single point with independent-particle optics (17 atoms, 6×6×6 k-mesh, 221 bands, k·p interpolation between the k-points): 82 s on 4 vCPUs (AMD EPYC)."]}}